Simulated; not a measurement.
{"formula": "Nb5W2", "space_group": "I4/mmm", "property": "electric field gradients and quadrupole couplings", "method": {"name": "r²SCAN", "program": "dft", "known_error": "In our tests on 74 crystals, 83 quadrupole couplings of various elements lay typically 10% from the measured ones, and within 25% four times in five, though small ones can be far off."}, "notes": ["The gradients are for atoms at rest. Vzz is the tensor's principal value of largest size. A coupling is the size of eQVzz/h, for the isotope's tabulated quadrupole moment Q (Stone, IAEA, INDC(NDS)-0833, 2021). A site's number counts its element's sites in the structure's order.", "Spin–orbit coupling is left out, which can move the gradients at and beside W. In our tests it moved some heavy elements' by next to nothing, and Bi's in Bi₂Se₃ by over half.", "We haven't compared a gradient at W with measurement, so the known error doesn't cover it."], "caution": "Some of these results are doubtful; see the notes after them.", "values": {"sites": {"Nb1": {"Vzz_1e21_V_per_m2": 1.16, "asymmetry": 0.0, "Vzz_axis": "along c", "isotope": "93Nb", "quadrupole_coupling_size_MHz": 8.94, "highest_NQR_line_MHz": 1.49}, "Nb2": {"Vzz_1e21_V_per_m2": 0.29, "asymmetry": 0.0, "Vzz_axis": "along c", "isotope": "93Nb", "quadrupole_coupling_size_MHz": 2.21, "highest_NQR_line_MHz": 0.369}, "Nb3": {"Vzz_1e21_V_per_m2": 0.67, "asymmetry": 0.0, "Vzz_axis": "along c", "isotope": "93Nb", "quadrupole_coupling_size_MHz": 5.18, "highest_NQR_line_MHz": 0.863}, "W": {"Vzz_1e21_V_per_m2": -5.56, "asymmetry": 0.0}}}, "structure": {"cell": {"a": 3.246, "c": 22.97}, "sites": [["Nb", "2a", 0, 0, 0], ["Nb", "4e", 0, 0, 0.1459], ["Nb", "4e", 0, 0, 0.4272], ["W", "4e", 0, 0, 0.2833]], "relaxed_in": "r²SCAN", "starting_structure": "a calculated one from the Alexandria database"}, "ground_state": {"method": "r²SCAN", "program": "dft", "energy_above_hull_meV_per_atom": 19, "magnetic_order": "none"}, "notes_on_the_results": {"notes": ["At Nb1, a coarser mesh of k-points changes the gradient by 11%.", "At Nb2, a coarser mesh of k-points changes the gradient by 22%.", "By Löwdin's projections, Nb1's d orbitals hold 4.37 electrons, and dxy + dx²−y² − (dxz + dyz)/2 − dz² is +0.01, with z along the axis of Vzz; Nb2's d orbitals hold 4.35 electrons, and dxy + dx²−y² − (dxz + dyz)/2 − dz² is +0.03, with z along the axis of Vzz; Nb3's d orbitals hold 4.38 electrons, and dxy + dx²−y² − (dxz + dyz)/2 − dz² is +0.02, with z along the axis of Vzz. These counts move charge from anions to cations, so they compare only between sites with like neighbours, and to about 0.03 electron. A positive imbalance makes Vzz more positive, but uneven p orbitals, which aren't counted, often outweigh it.", "At W, a coarser mesh of k-points may change the gradient by up to a quarter, or by 0.04 × 10²¹ V/m² where it is small."]}, "run_times": {"this_property": ["r²SCAN single point with electric field gradients (7 atoms, 3,125 k-points): 11 s on 16 vCPUs (AMD EPYC).", "r²SCAN single point with electric field gradients (7 atoms, 1,600 k-points): 20 s on 4 vCPUs (AMD EPYC).", "r²SCAN single point (7 atoms, 675 k-points): 12 s on 4 vCPUs (AMD EPYC).", "Together these used 5.1 vCPU-minutes."]}}